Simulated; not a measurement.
{"formula": "Cs2Li2PuTe4", "space_group": "C2/m", "property": "electric field gradients and quadrupole couplings", "method": {"name": "r²SCAN+rVV10", "program": "dft", "known_error": "In our tests on 74 crystals, none a known magnet or with a U, 83 quadrupole couplings lay typically 10% from the measured ones, but small ones can be far off, and in four salts with nearly degenerate d orbitals Fe's Mössbauer splittings were mostly 1.6 to 3 times too large."}, "notes": ["The gradients are for atoms at rest. Vzz is the tensor's principal value of largest size. A coupling is the size of eQVzz/h, for the isotope's tabulated quadrupole moment Q (Stone, IAEA, INDC(NDS)-0833, 2021). A site's number counts its element's sites in the structure's order.", "Spin–orbit coupling is left out, which can move the gradients at and beside Pu and Te. In our tests it moved some heavy elements' by next to nothing, and Bi's in Bi₂Se₃ by over half.", "The gradients are those of the magnetic state, whose order, uneven filling of the orbitals or slight distortion can give a site a gradient or an asymmetry that the structure's symmetry forbids. Where it makes a site's atoms differ, the largest is given. An NQR line leaves out the hyperfine field of that order, which would split it.", "The remaining notes are on the crystal's structure and ground state.", "A partly filled 5f shell has several states in r²SCAN, and a calculation can end in one that is up to 0.1 eV per atom above the lowest, with another gap and another ranking of the magnetic orders.", "r²SCAN+rVV10 can choose the wrong magnetic order, or give one to a crystal that really has none."], "caution": "Some of these results are doubtful; see the notes after them.", "values": {"sites": {"Cs": {"Vzz_1e21_V_per_m2": -4.37, "asymmetry": 0.01, "isotope": "133Cs", "quadrupole_coupling_size_MHz": 0.363, "highest_NQR_line_MHz": 0.078}, "Li": {"Vzz_1e21_V_per_m2": 0.028, "asymmetry": 0.84, "Vzz_axis": "at 56° to its shortest bond (to Te)", "isotope": "7Li", "quadrupole_coupling_size_MHz": 0.027, "highest_NQR_line_MHz": 0.015}, "Pu": {"Vzz_1e21_V_per_m2": null}, "Te1": {"Vzz_1e21_V_per_m2": 4.3, "asymmetry": 0.84}, "Te2": {"Vzz_1e21_V_per_m2": -5.16, "asymmetry": 0.8}}}, "structure": {"cell": {"a": 16.695, "b": 4.625, "c": 8.696, "beta": 108.82}, "sites": [["Cs", "4i", 0.1366, 0, 0.5643], ["Li", "4i", 0.32, 0, 0.0152], ["Pu", "2a", 0, 0, 0], ["Te", "4i", 0.1918, 0, 0.1642], ["Te", "4i", 0.4848, 0, 0.2265]], "relaxed_in": "r²SCAN+rVV10", "starting_structure": "a calculated one from the Alexandria database"}, "ground_state": {"method": "r²SCAN+rVV10", "program": "dft", "energy_above_hull_meV_per_atom": 6, "magnetic_order": "antiferromagnetic"}, "notes_on_the_results": {"notes": ["In 10²¹ V/m², Vzz comes out as +11.0 (asymmetry 0.98) at Pu. That isn't given as a value, since the f shell may be partly filled, and this calculation can't be relied on for which of its orbitals are filled.", "Where the asymmetry is near 1, Vzz's sign and axis say little.", "The remaining notes are on the crystal's structure and ground state.", "The ground state's moments on plutonium are the spins alone, without the orbital moments that spin–orbit coupling brings. The real moments on plutonium, and their order, may be quite different, or they may vanish.", "In r²SCAN+rVV10, a gap as narrow as this crystal's is often half the real one, or less."]}, "run_times": {"this_property": ["r²SCAN+rVV10 single point with electric field gradients (18 atoms, 64 k-points, spin-polarised): 2.8 min on 16 vCPUs (Intel Xeon)."]}}